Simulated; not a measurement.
{"formula": "Ca4Pd2Au5", "space_group": "P2/m", "property": "Bader charges", "method": {"name": "r²SCAN, with Bader's analysis of the density", "program": "our DFT code", "known_error": "In our tests on over 100 crystals, our DFT code's and VASP's mean charges of an element differed by 0.01 e in the median, and by about 0.3 e at most, in perchlorates, where our DFT code's match a calculation with all the electrons."}, "notes": ["Sites are numbered by element in the order of the structure's list, and are given only where an element's atoms differ by 0.05 e or more.", "A Bader charge is not an oxidation state: in a salt it's usually smaller, and in an alloy it also counts how the atoms share the space.", "Our own script averages the atoms' charges, and gives any maximum of the density on a bond between two like atoms of a non-metal or metalloid to those atoms.", "Electrons between the atoms, as in an electride, count as an atom's unless the density has a maximum there.", "The values leave out spin–orbit coupling."], "values": {"mean_charges_e": {"Ca": 1.43, "Pd": -0.88, "Au": -0.79}, "charges_of_unlike_sites_e": {"Au1": -0.65, "Au2": -0.81, "Au3": -0.84}, "mean_basin_volumes_Å3": {"Ca": 13.4, "Pd": 24.4, "Au": 28.2}}, "structure": {"cell": {"a": 7.245, "b": 3.972, "c": 8.49, "beta": 94.29}, "sites": [["Ca", "2m", 0.2581, 0, 0.5869], ["Ca", "2m", 0.2868, 0, 0.1297], ["Pd", "2n", 0.4172, 0.5, 0.3577], ["Au", "1b", 0, 0.5, 0], ["Au", "2n", 0.0406, 0.5, 0.3345], ["Au", "2n", 0.3412, 0.5, 0.8653]], "relaxed_in": "r²SCAN", "starting_structure": "a calculated one from the Alexandria database"}, "ground_state": {"method": "r²SCAN", "program": "our DFT code", "energy_above_hull_meV_per_atom": 38, "magnetic_order": "none"}, "run_times": {"this_property": ["Our DFT code, r²SCAN single point with Bader charges (11 atoms, 378 k-points): 15 s on 16 vCPUs (AMD EPYC)."]}}